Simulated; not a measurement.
{"formula": "Mn3Co4Si", "space_group": "I4/mmm", "property": "surface energy and work function", "of": {"face": "(1 1 4)", "termination": "Mn3Co4Si, with Mn3Co4Si at 1.99 Å beneath it as cut"}, "method": {"name": "r²SCAN on a slab", "program": "dft", "known_error": "In our r²SCAN tests on four faces of Fe and Ni, work functions were 0.25 to 1.0 eV too low, and Fe's mean surface energy matched measurement; other magnets' are untested."}, "notes": ["The slab was started in the crystal's magnetic order, and no other was tried at the face.", "The surface stress is rough: in our test on one face of a metal, it went from 0.8 to 1.9 N/m with the mesh and the thickness.", "The moments are sizes, for each element's outermost atoms, however deep those lie. Each is within a sphere whose radius is about 0.4 of its atom's shortest bond, so a change in that bond at the face changes the value by that alone.", "The cut breaks 26.7 Mn–Co (2.42 to 2.47 Å), 17.8 Co–Co (2.76 to 2.88 Å), 8.9 Co–Si (2.42 Å), 8.9 Mn–Mn (2.81 to 2.84 Å) and 8.9 Mn–Si (2.80 to 2.81 Å) bonds per nm², for the two new faces together.", "The slab is bare and stoichiometric. A learned potential (PET-OMat) chose its cut and starting positions, from which r²SCAN relaxed it. A reconstruction may have been missed, and no other thickness was tried.", "The remaining notes are on the crystal's structure and ground state.", "r²SCAN puts the magnetic metals Cr, Fe and Co too low in energy beside many of their compounds, so one that has been made can seem unstable, most of all where that element is among its competing phases.", "r²SCAN can give a metal moments that are too large, or that the real one lacks, and can choose the wrong order.", "r²SCAN's large moments on Mn made several metals' volumes over 5% too large in our tests."], "values": {"surface_energy_J_per_m2": 2.43, "work_function_eV": 4.5, "tensile_surface_stress_averaged_over_directions_N_per_m": -0.6, "outer_atoms_move_out_from_slab_middle_A": {"Co": 0.06, "Mn": 0.01, "Si": -0.19}, "moment_within_spheres_of_topmost_atoms_μB": {"Co": 1.61, "Mn": 3.59}, "their_moment_within_spheres_in_the_crystal_μB": {"Co": 1.11, "Mn": 3.05}}, "structure": {"cell": {"a": 3.98, "c": 11.289}, "sites": [["Mn", "2a", 0, 0, 0], ["Mn", "4e", 0, 0, 0.2517], ["Co", "8g", 0, 0.5, 0.1223], ["Si", "2b", 0, 0, 0.5]], "relaxed_in": "r²SCAN", "starting_structure": "a calculated one from the Alexandria database", "slab": {"atoms": 48, "thickness_A": 12.0, "surface_cell": {"a": 5.63, "b": 8.45, "gamma": 70.6}}}, "ground_state": {"method": "r²SCAN", "program": "dft", "energy_above_hull_meV_per_atom": 40, "magnetic_order": "ferromagnetic"}, "run_times": {"this_property": ["The learned potential PET-OMat, first guess at the structure, which DFT may not use (8 atoms): 9 s on 4 vCPUs (Intel Xeon).", "The learned potential PET-OMat, screening and relaxations of candidate slabs, 4 runs (at most 96 atoms): from 34 s (1 face) to 2.1 min (14 faces) on 16 vCPUs (AMD EPYC), summing to 4.1 min.", "r²SCAN relaxation in a fixed cell (48 atoms, 49 k-points, spin-polarised, cell with vacuum, 8 steps): 4.2 min on 16 vCPUs (Intel Xeon).", "r²SCAN relaxation in a fixed cell, 2 runs (spin-polarised, cell with vacuum): 5 s (16 atoms, 100 k-points, 7 steps) and 11 s (24 atoms, 60 k-points, 6 steps) on one H100 GPU.", "r²SCAN single point, 2 runs (spin-polarised): 1.7 min (8 atoms, 3,300 k-points) and 3.4 min (48 atoms, 100 k-points, cell with vacuum) on 16 vCPUs.", "r²SCAN single point, 3 runs (spin-polarised): from 81 s (8 atoms, 2,352 k-points) to 3.0 min (8 atoms, 3,528 k-points) on 4 vCPUs (Intel Xeon 6975P-C), summing to 6.0 min.", "r²SCAN single point (24 atoms, 196 k-points, spin-polarised, cell with vacuum): 9 s on one H100 GPU.", "r²SCAN relaxation in a fixed cell, 3 runs (spin-polarised, cell with vacuum): from 41 s (16 atoms, 100 k-points, 7 steps) to 9.3 min (48 atoms, 30 k-points, 10 steps) on 16 vCPUs (AMD EPYC), summing to 14 min.", "r²SCAN single point, 5 runs (spin-polarised): from 34 s (16 atoms, 196 k-points, cell with vacuum) to 4.6 min (48 atoms, 63 k-points, cell with vacuum) on 16 vCPUs (AMD EPYC), summing to 11 min.", "Together these used 11 vCPU-hours and 26 s of an H100.", "These runs were for 6 cuts of its faces together."]}}